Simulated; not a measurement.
{"formula": "CaFe2Si2B", "space_group": "P4/mmm", "property": "magnetocrystalline anisotropy and orbital moments", "method": {"name": "r²SCAN with spin–orbit coupling, in the projected form, by second variation, summed by tetrahedra, without the spins' canting", "program": "dft", "known_error": "On 20 ferromagnetic metals in our tests, given their measured structures and orders, it had the measured easy direction for 16 and the anisotropy constant within a factor of two for 10, but another order can reverse its sign. r²SCAN has no unique form for spins that can tilt. On 60 random magnets with small cells, in the DFT code but with smearing, older PAW data and coarser k-meshes, the spin–orbit part in its multicollinear form, which we trust less, differed from the projected form's by a median of 21%, and had the other sign for 6."}, "notes": ["The anisotropy is for 0 K, and includes the dipolar energy. We haven't tested the orbital moments against measurements.", "The remaining notes are on the crystal's structure and ground state.", "r²SCAN puts the magnetic metals Cr, Fe and Co too low in energy beside many of their compounds, so one that has been made can seem unstable, most of all where that element is among its competing phases.", "r²SCAN can give a metal moments that are too large, or that the real one lacks, and can choose the wrong order."], "structure": {"cell": {"a": 3.973, "c": 5.231}, "sites": [["Ca", "1a", 0, 0, 0], ["Fe", "2e", 0, 0.5, 0.5], ["Si", "2h", 0.5, 0.5, 0.2397], ["B", "1b", 0, 0, 0.5]], "relaxed_in": "r²SCAN", "starting_structure": "a calculated one from the Alexandria database"}, "values": {"anisotropy_constant_MJ_per_m3": -0.54, "anisotropy_energy_meV_per_magnetic_atom": -0.14, "easy_plane_at_right_angles_to": "c", "direction_is_clear_of_the_k_point_error": true, "orbital_moments_μB": {"spins along c": {"Fe": 0.021, "Si": -0.003, "B": -0.003}, "spins along a": {"Fe": 0.047, "Si": -0.001, "B": 0.001}}}, "ground_state": {"method": "r²SCAN", "program": "dft", "energy_above_hull_meV_per_atom": 100, "magnetic_order": "antiferromagnetic"}, "notes_on_the_results": {"notes": ["In the calculated order, spins are parallel out to 3.97 Å, and opposed in all of the Fe–Fe pairs at 5.23 Å and in none at 5.62 Å. The real crystal's pattern can be another.", "Spin–orbit coupling is added to the collinear state by second variation. In r²SCAN the spin moments within atomic spheres are Fe ±1.77, Si ±0.04, B ±0.15 μB.", "The spins lie in the plane at right angles to c. Along c they cost 0.139 meV per magnetic atom more, so K = −0.54 MJ/m³, to within about 0.03 from the k-points and how they are summed.", "In meV per magnetic atom, the energy along a less that along c is made of −0.081 from spin–orbit coupling in second variation with smearing, −0.015 from removing the smearing and −0.043 from the dipolar fields between the atoms (without a sample's shape). Half the change in each element's spin–orbit energy is Ca −0.001, Fe −0.081, Si +0.002, B +0.000. That splits what two elements cause together equally between them, and would add up to the first part if second order were exact.", "Orbital moments are means over a site's atoms, projected on orthogonalised (Löwdin) atomic orbitals, in second variation, and positive where parallel to the atom's spin.", "The dipolar part is summed over the spin density of the run without spin–orbit coupling. It leaves out each atom's field on itself, taking an atom to be all the points that lie nearest to it. With touching spheres as the atoms, it would be −0.039 meV per magnetic atom, in place of −0.043.", "In its projected form, r²SCAN sees the spin density only along the direction that is being tested, so a tilt of the spins away from that direction has no exchange field. Symmetry lets the spins cant when they lie along some of these directions. The projected form leaves out the energy of that canting, which can exceed the whole anisotropy, and reverse its sign.", "The finest k-mesh has 2,304 points. The directions' energies are summed on it by tetrahedra, which have no smearing but converge more slowly with the k-mesh. The density, the spin and orbital moments and the elements' shares have a Gaussian smearing of 0.1 eV. The PAW data and the cutoff, of 561 eV, are the defaults of the DFT code."]}, "run_times": {"this_property": ["r²SCAN single point (12 atoms, 288 k-points, spin-polarised): 16 s on 4 vCPUs (Intel Xeon).", "NumPy and SciPy, dipolar sum over the spin density: 4 s on 4 vCPUs (Intel Xeon).", "r²SCAN single point with force-theorem magnetic anisotropy, continued from the converged state (12 atoms, 288 k-points, 2,304-point k-mesh for the non-self-consistent bands, spin-polarised): 3.4 min on 4 vCPUs (Intel Xeon).", "Together these used 15 vCPU-minutes."]}}